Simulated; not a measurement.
{"formula": "In12Bi3Sb", "space_group": "P4/mmm", "property": "electric field gradients and quadrupole couplings", "method": {"name": "r²SCAN+rVV10", "program": "dft", "known_error": "In our tests on 74 crystals, 83 quadrupole couplings of various elements lay typically 10% from the measured ones, and within 25% four times in five, though small ones can be far off."}, "notes": ["Spin–orbit coupling is left out, which can move the gradients at and beside In, Bi and Sb. In our tests it moved some heavy elements' by next to nothing, and Bi's in Bi₂Se₃ by over half."], "caution": "Some of these results are doubtful; see the notes after them.", "values": {"sites": null}, "structure": {"cell": {"a": 4.644, "c": 20.351}, "sites": [["In", "1a", 0, 0, 0], ["In", "1b", 0, 0, 0.5], ["In", "2g", 0, 0, 0.252], ["In", "4i", 0, 0.5, 0.126], ["In", "4i", 0, 0.5, 0.3788], ["Bi", "1c", 0.5, 0.5, 0], ["Bi", "2h", 0.5, 0.5, 0.252], ["Sb", "1d", 0.5, 0.5, 0.5]], "relaxed_in": "r²SCAN+rVV10", "starting_structure": "a calculated one from the Alexandria database"}, "ground_state": {"method": "r²SCAN+rVV10", "program": "dft", "energy_above_hull_meV_per_atom": 82, "magnetic_order": "none"}, "notes_on_the_results": {"notes": ["The gradients are for atoms at rest. Vzz is the tensor's principal value of largest size, in 10²¹ V/m², and η its asymmetry. C_Q is the size of eQVzz/h, for ²⁰⁹Bi, which has spin 9/2 and Q = −422 mb (arXiv:2503.19488). A site's number counts its element's sites in the structure's order. None is given as a value, since a gradient at Bi didn't settle.", "The gradient at Bi1 didn't settle, since its Vzz of about +4.10 changes by 1.80 on a coarser mesh of k-points.", "The gradient at Bi2 didn't settle, since its Vzz of about +3.80 changes by 1.60 on a coarser mesh of k-points.", "Vzz at other sites: In1 +5.85, In2 +2.28, In3 +6.05, In4 +2.76, In5 +2.60, Sb +2.44.", "At another element's site that isn't called unsure, a coarser mesh of k-points may change the gradient by up to a quarter, or by 0.04 × 10²¹ V/m² where it is small.", "The remaining notes are on the crystal's structure and ground state.", "Started from a learned potential's guess instead, DFT relaxes the crystal into another form, with space group P4/mmm and 27.30 Å³ per atom, which is 6 meV per atom lower, and which the energy above the hull doesn't count."]}, "run_times": {"this_property": ["r²SCAN+rVV10 single point with electric field gradients, 2 runs (16 atoms, 800 eV cutoff): 27 s (256 k-points) and 37 s (484 k-points) on 16 vCPUs (AMD EPYC)."]}}